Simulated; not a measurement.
{"formula": "CdP2", "space_group": "P4_32_12", "property": "surface energy and band edges", "of": {"face": "(1 0 3)", "termination": "P, with Cd at 0.33 Å beneath it as cut"}, "method": {"name": "r²SCAN on a slab, with HSE06 for the band edges that are marked so", "program": "dft", "known_error": "In our tests on ten faces, ionisation energies were on average 0.4 eV off in HSE06 and 0.8 in r²SCAN, and up to 1.1 and 1.7 too low (MgO), and seven faces' affinities 0.3 and 0.4 eV off on average, and up to 0.9 and 1.2; the surface energy is untested."}, "notes": ["The band edges are the crystal's own, and leave out the face's states in the gap.", "The cut parts a slightly buckled plane of atoms, and a face that ends in the whole plane can have very different values.", "The cut breaks 7.4 Cd–P (2.55 to 2.60 Å) and 1.5 P–P (2.22 Å) bonds per nm², for the two new faces together.", "The slab is bare and stoichiometric. A learned potential (PET-OMat) chose its cut and starting positions, from which r²SCAN relaxed it, with its middle held. A reconstruction may have been missed.", "The remaining notes are on the crystal's structure and ground state.", "The gap in r²SCAN is typically 20 to 30% too narrow, by our tests."], "caution": "Some of these results are doubtful; see the notes after them.", "structure": {"cell": {"a": 5.317, "c": 19.838}, "sites": [["Cd", "8b", 0.1264, 0.3477, 0.2016], ["P", "8b", 0.0202, 0.0231, 0.626], ["P", "8b", 0.1925, 0.7147, 0.4348]], "relaxed_in": "r²SCAN", "starting_structure": "a calculated one from the Materials Project", "slab": {"atoms": 120, "thickness_A": 20.7, "surface_cell": {"a": 5.32, "b": 25.46, "gamma": 90.0}}}, "values": {"surface_energy_J_per_m2": 0.71, "ionisation_energy_eV": 5.37, "electron_affinity_eV": 3.71, "ionisation_energy_hse06_eV": 5.64, "electron_affinity_hse06_eV": 3.5, "gap_at_face_eV": 0.13, "filled_surface_states_above_valence_top_eV": 0.39, "empty_surface_states_below_conduction_bottom_eV": 1.13, "tensile_surface_stress_averaged_over_directions_N_per_m": 0.0, "outer_atoms_move_out_from_slab_middle_A": {"P": 0.27}}, "ground_state": {"method": "r²SCAN", "program": "dft", "energy_above_hull_meV_per_atom": 0, "magnetic_order": "none"}, "notes_on_the_results": {"notes": ["The face's states suggest that broken P–P bonds are left dangling, and a face that rebonds can have a far lower energy and other band edges.", "HSE06 was run on a mesh that is coarse for a slab with no gap, so its band edges are less sure."]}, "run_times": {"this_property": ["The learned potential PET-OMat, first guess at the structure, which DFT may not use (24 atoms): 11 s on 4 vCPUs (AMD EPYC).", "The learned potential PET-OMat, screening and relaxations of candidate slabs, 4 runs: from 99 s (at most 128 atoms, 1 face) to 6.2 min (at most 128 atoms, 13 faces) on 16 vCPUs (AMD EPYC), summing to 14 min.", "r²SCAN relaxation in a fixed cell, 10 runs (cell with vacuum): from 16 s (24 atoms, 16 k-points, 4 steps) to 6.6 min (120 atoms, 14 k-points, 7 steps) on 16 vCPUs (AMD EPYC), summing to 20 min.", "r²SCAN single point, 4 runs (24 atoms): from 19 s (9 k-points, cell with vacuum) to 49 s (84 k-points) on 4 vCPUs (AMD EPYC), summing to 2.0 min.", "r²SCAN single point, 12 runs: from 18 s (48 atoms, 4 k-points, cell with vacuum) to 5.6 min (120 atoms, 33 k-points, cell with vacuum) on 16 vCPUs (AMD EPYC), summing to 19 min.", "r²SCAN single point with band energies, 3 runs (cell with vacuum): from 57 s (48 atoms, 16 k-points, bands at 24 k-points) to 11 min (120 atoms, 33 k-points, bands at 13 k-points) on 16 vCPUs (AMD EPYC), summing to 14 min.", "r²SCAN single point with band energies, 2 runs (24 atoms, bands at 1 k-point): 16 s (16 k-points) and 19 s (18 k-points) on 4 vCPUs (AMD EPYC).", "HSE06 single point with band energies (24 atoms, 18 k-points, bands at 4 k-points): 69 s on 16 vCPUs (AMD EPYC).", "HSE06 single point, 3 runs (cell with vacuum): from 3.9 min (24 atoms, 9 k-points) to 81 min (48 atoms, 4 k-points) on 16 vCPUs (AMD EPYC), summing to 2.5 h.", "HSE06 single point (72 atoms, 4 k-points, cell with vacuum): 1.9 h on 32 vCPUs (AMD EPYC).", "Together these used 118 vCPU-hours.", "These runs were for 4 cuts of its faces together."]}}